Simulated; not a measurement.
{"material": "HfO2 with Sr on 6.25% of the cation sites and compensating vacancies on 3.12% of the O sites, with the dopants filling adjacent cation planes in turn, normal to the polar phase's b axis, stress-free", "series": ["HfO2 with 2 Sr on cation sites and 2 anion vacancies, in a cell of 32 formula units, stress-free: the dopants' arrangement changes"], "method": "Plane-wave PAW DFT in our DFT code, with static nuclei, in a neutral periodic cell of 32 formula units, Hf30Sr2O62. Structures were searched with the learned potential PET-MAD, which also proposed the steps, and relaxed on r²SCAN+rVV10's forces at the k-point (¼, ¼, ¼). Values in r²SCAN, PBEsol and LDA are each relaxed again in that functional, on its own lattice, and HSE06's are single points on the r²SCAN+rVV10 structures. Energies, gaps and charges are taken on four k-points that include Γ, after a search for lower electronic states, which also tries spin in the main method, and in the others if the gap is narrow. A gap is between the last filled and the first empty level there, a defect's included. The smooth cutoff is centred at 570 eV, or 510 eV in HSE06. The cell's edges are free and its angles held, but for the monoclinic phase's own. The polar phase's long axis is a, its polar and spacer layers alternate along b, and its polar axis is c. Space groups are those of the pure oxides. Each phase was tested for a plateau by relaxing its atoms further, towards 0.001 eV/Å, and then its cell if they moved, and any fall of over 0.5 meV per formula unit was kept. Coordinations are Hoppe's effective ones, with their weighted bond lengths. PET-MAD tried each compensating vacancy or guest anion on each site in turn, separately in each stress-free phase. With several such vacancies that reaches only a few of their arrangements, so a phase's lowest one may lie several to tens of meV per formula unit under the one that is given. The search for the tetragonal phase leans against forms in which Hf and Zr lose their eighth bond, and of two searches for a sevenfold phase, one that keeps it whole is preferred to one that half collapses. Two cells' levels are lined up by the mean electrostatic potential at their O atoms. There is no vibrational, surface or interface energy.", "known_errors": ["The checks against measurements give mean differences, for r²SCAN+rVV10 unless another method is named. Our marks were set beforehand. A value's is in brackets, and changes between compositions or stresses have to be within 50% of their size, with 80% going the right way.", "The polar phase's lattice constants, against measured ones of HfO2 with Ce, Y or Zr and of ZrO2: 0.6% off on 16 values (mark 1%). This met our marks.", "The HSE06 gap, against a film of Hf0.5Zr0.5O2: 6% too high on 1 value (mark 10%). This met our marks.", "The tetragonal phase's energy over the monoclinic's at 0 K, against the heats of that change in hot HfO2 and ZrO2: 28% too high on 2 values (mark 30%); the change is 98% off. This missed our marks.", "Whether the dopants with which one lab found a high remanent polarisation (Y, La, Sr, Ba, Nd, Sm and Er) favour polar over monoclinic HfO2, at 6.25%, more than those with a low one (Al, Ga, In, Mg, Co and Ni): 42 of 42 pairs go the right way. This met our marks. The order within either group wasn't tested.", "Which way HfO2's phases move with more Y, Sr, Ba, Mg or Ce, against experiment: 5 of 6 go the right way. This met our marks. The wrong one is Mg's.", "Other dopants weren't checked, nor the effects of vacancies or strain.", "VASP's r²SCAN+rVV10 differs by 6% on 23 energies (of 36 meV per formula unit on average).", "In undoped crystals, on 33 energies (of 47 meV per formula unit on average), the differences from the RPA are 6% for r²SCAN+rVV10, 33% for r²SCAN, 13% for PBEsol, 35% for LDA and 50% for HSE06.", "A doped cell's stress-free phases are searched twice, the second time harder. So a lower form may remain.", "Another quasi-random arrangement of the dopants changed 84 energies between phases by 24% on average, and 28 meV per formula unit at most."], "doubts": ["Some of these results are doubtful; see the notes after them."], "energy_over_the_polar_phase_meV_per_formula_unit": {"monoclinic (P2₁/c)": {"r²SCAN+rVV10": -19.7, "r²SCAN": -36.8, "PBEsol": -34.8, "LDA": -19.3, "HSE06": -45.1, "methods_agree_on_the_sign": "yes"}, "antipolar orthorhombic (Pbca)": {"r²SCAN+rVV10": -22.9, "r²SCAN": -21.5, "PBEsol": -19.5, "LDA": -18.4, "HSE06": -20.3, "methods_agree_on_the_sign": "yes"}, "tetragonal (P4₂/nmc)": {"r²SCAN+rVV10": -13.1, "r²SCAN": -9.2, "PBEsol": -14.7, "LDA": -23.2, "HSE06": -14.8, "methods_agree_on_the_sign": "yes"}, "non-polar orthorhombic (Pbcn)": {"r²SCAN+rVV10": 108.0, "r²SCAN": 68.3, "PBEsol": 97.3, "HSE06": 48.7, "methods_agree_on_the_sign": "yes among these, but there is no value in LDA"}}, "lowest_of_these": {"r²SCAN+rVV10": "antipolar", "r²SCAN": "monoclinic", "PBEsol": "monoclinic", "LDA": "tetragonal", "HSE06": "monoclinic"}, "changes": {"from": "HfO2 with Sr on 6.25% of the cation sites and compensating vacancies on 3.12% of the O sites, stress-free", "the polar phase's own energy, in meV per formula unit": {"r²SCAN+rVV10": 2.1, "r²SCAN": 1.9, "PBEsol": 2.7, "LDA": 3.1, "HSE06": 2.5, "methods_agree_on_the_sign": "too close to tell"}, "the monoclinic (P2₁/c) phase's energy over the polar phase's, in meV per formula unit": {"r²SCAN+rVV10": -15.2, "r²SCAN": -13.9, "PBEsol": -12.3, "LDA": -10.4, "HSE06": -10.2, "methods_agree_on_the_sign": "yes"}, "the antipolar orthorhombic (Pbca) phase's energy over the polar phase's, in meV per formula unit": {"r²SCAN+rVV10": 2.5, "r²SCAN": 2.3, "PBEsol": 3.4, "LDA": 5.9, "HSE06": 3.1, "methods_agree_on_the_sign": "yes"}, "the tetragonal (P4₂/nmc) phase's energy over the polar phase's, in meV per formula unit": {"r²SCAN+rVV10": 0.8, "r²SCAN": 3.0, "PBEsol": 0.7, "LDA": -2.0, "HSE06": 3.5, "methods_agree_on_the_sign": "too close to tell", "note": "In the other case the tetragonal cell has lost many of its eighth bonds."}, "the polar phase's gap, in eV": {"r²SCAN+rVV10": -0.19, "r²SCAN": -0.17, "PBEsol": -0.17, "LDA": -0.17, "HSE06": -0.21, "methods_agree_on_the_sign": "yes"}, "the polar phase's last filled and first empty levels, in eV": {"HSE06": [0.3, 0.09]}}, "phases": {"polar orthorhombic (Pca2₁)": {"search": "PET-MAD relaxed 179 starts, of which 171 kept this phase, and r²SCAN+rVV10 refined 5.", "r²SCAN+rVV10": {"a_b_c_A": [5.257, 5.026, 5.093], "volume_per_cation_site_A3": 33.64, "by_element": {"Sr": {"coordination": 6.9, "bond_A": 2.476, "bader_charge_e": 1.59}, "Hf": {"coordination": 6.5, "bond_A": 2.122, "bader_charge_e": 2.72}, "O": {"coordination": 3.3, "bond_A": 2.124, "bader_charge_e": -1.37}}, "mean_anion_shifts_from_fluorite_A": {"tetragonal_along_a": 0.353, "polar_along_c": 0.273, "antipolar_along_c": 0.281}, "rms_shift_from_the_pure_phase_A": 0.17}, "r²SCAN": {"a_b_c_A": [5.276, 5.039, 5.109]}, "PBEsol": {"a_b_c_A": [5.254, 5.025, 5.09]}, "LDA": {"a_b_c_A": [5.204, 4.983, 5.045]}, "gap_eV": {"r²SCAN+rVV10": 3.89, "r²SCAN": 3.98, "PBEsol": 3.43, "LDA": 3.38, "HSE06": 4.99}, "lowest_sites_found": [{"what": "anion vacancy", "bonded_sites": ["Hf", "Hf", "Sr"], "nearest_dopant_A": 2.0, "nearest_vacancy_A": 5.1}, {"what": "anion vacancy", "bonded_sites": ["Hf", "Hf", "Sr"], "nearest_dopant_A": 2.0, "nearest_vacancy_A": 5.1}]}, "monoclinic (P2₁/c)": {"search": "PET-MAD relaxed 171 starts, of which 171 kept this phase, and r²SCAN+rVV10 refined 11.", "r²SCAN+rVV10": {"a_b_c_A": [5.28, 5.094, 5.236], "angles_deg": [90.0, 90.0, 98.6], "volume_per_cation_site_A3": 34.81, "by_element": {"Sr": {"coordination": 6.2, "bond_A": 2.453, "bader_charge_e": 1.6}, "Hf": {"coordination": 6.4, "bond_A": 2.115, "bader_charge_e": 2.71}, "O": {"coordination": 3.2, "bond_A": 2.119, "bader_charge_e": -1.36}}}, "r²SCAN": {"a_b_c_A": [5.315, 5.121, 5.238], "angles_deg": [90.0, 90.0, 98.9]}, "PBEsol": {"a_b_c_A": [5.296, 5.104, 5.228], "angles_deg": [90.0, 90.0, 99.0]}, "LDA": {"a_b_c_A": [5.238, 5.053, 5.189], "angles_deg": [90.0, 90.0, 98.9]}, "gap_eV": {"r²SCAN+rVV10": 4.64, "r²SCAN": 4.64, "PBEsol": 4.05, "LDA": 4.02, "HSE06": 5.77}, "last_filled_and_first_empty_levels'_shifts_from_the_polar_phase_eV": {"HSE06": [-0.27, 0.51]}, "lowest_sites_found": [{"what": "anion vacancy", "bonded_sites": ["Hf", "Hf", "Hf", "Hf"], "nearest_dopant_A": 4.5, "nearest_vacancy_A": 5.2}, {"what": "anion vacancy", "bonded_sites": ["Hf", "Hf", "Hf", "Hf"], "nearest_dopant_A": 4.5, "nearest_vacancy_A": 5.2}]}, "antipolar orthorhombic (Pbca)": {"search": "PET-MAD relaxed 171 starts, of which 168 kept this phase, and r²SCAN+rVV10 refined 2.", "r²SCAN+rVV10": {"a_b_c_A": [5.255, 5.004, 5.105], "volume_per_cation_site_A3": 33.56, "by_element": {"Sr": {"coordination": 6.9, "bond_A": 2.492, "bader_charge_e": 1.6}, "Hf": {"coordination": 6.5, "bond_A": 2.122, "bader_charge_e": 2.72}, "O": {"coordination": 3.3, "bond_A": 2.124, "bader_charge_e": -1.37}}}, "r²SCAN": {"a_b_c_A": [5.267, 5.02, 5.119]}, "PBEsol": {"a_b_c_A": [5.252, 5.004, 5.103]}, "LDA": {"a_b_c_A": [5.207, 4.961, 5.058]}, "gap_eV": {"r²SCAN+rVV10": 4.46, "r²SCAN": 4.49, "PBEsol": 3.93, "LDA": 3.9, "HSE06": 5.61}, "last_filled_and_first_empty_levels'_shifts_from_the_polar_phase_eV": {"HSE06": [0.0, 0.62]}, "lowest_sites_found": [{"what": "anion vacancy", "bonded_sites": ["Hf", "Hf", "Sr"], "nearest_dopant_A": 2.0, "nearest_vacancy_A": 5.1}, {"what": "anion vacancy", "bonded_sites": ["Hf", "Hf", "Sr"], "nearest_dopant_A": 2.0, "nearest_vacancy_A": 5.1}]}, "tetragonal (P4₂/nmc)": {"search": "PET-MAD relaxed 267 starts, of which 177 kept this phase, and r²SCAN+rVV10 refined 18.", "r²SCAN+rVV10": {"a_b_c_A": [5.113, 5.113, 5.1], "volume_per_cation_site_A3": 33.34, "by_element": {"Sr": {"coordination": 7.9, "bond_A": 2.52, "bader_charge_e": 1.61}, "Hf": {"coordination": 6.7, "bond_A": 2.136, "bader_charge_e": 2.73}, "O": {"coordination": 3.4, "bond_A": 2.141, "bader_charge_e": -1.37}}, "rms_shift_from_the_pure_phase_A": 0.41, "share_of_Hf_and_Zr_with_eight_bonds_of_those_that_vacancies_allow": 0.44}, "r²SCAN": {"a_b_c_A": [5.128, 5.128, 5.112]}, "PBEsol": {"a_b_c_A": [5.11, 5.11, 5.099]}, "LDA": {"a_b_c_A": [5.063, 5.063, 5.057]}, "gap_eV": {"r²SCAN+rVV10": 4.42, "r²SCAN": 4.45, "PBEsol": 3.89, "LDA": 3.85, "HSE06": 5.57}, "last_filled_and_first_empty_levels'_shifts_from_the_polar_phase_eV": {"HSE06": [0.1, 0.68]}, "lowest_sites_found": [{"what": "anion vacancy", "bonded_sites": ["Hf", "Hf", "Hf", "Sr"], "nearest_dopant_A": 2.4, "nearest_vacancy_A": 4.0}, {"what": "anion vacancy", "bonded_sites": ["Hf", "Hf", "Hf", "Sr"], "nearest_dopant_A": 2.4, "nearest_vacancy_A": 4.0}]}, "non-polar orthorhombic (Pbcn)": {"search": "PET-MAD relaxed 251 starts, of which 185 kept this phase, and r²SCAN+rVV10 refined 16.", "r²SCAN+rVV10": {"a_b_c_A": [5.642, 4.97, 5.211], "volume_per_cation_site_A3": 36.53, "by_element": {"Sr": {"coordination": 5.8, "bond_A": 2.459, "bader_charge_e": 1.61}, "Hf": {"coordination": 5.7, "bond_A": 2.078, "bader_charge_e": 2.72}, "O": {"coordination": 2.8, "bond_A": 2.082, "bader_charge_e": -1.37}}}, "r²SCAN": {"a_b_c_A": [5.713, 4.954, 5.246]}, "PBEsol": {"a_b_c_A": [5.665, 4.961, 5.217]}, "gap_eV": {"r²SCAN+rVV10": 4.05, "r²SCAN": 4.05, "PBEsol": 3.63, "HSE06": 5.18}, "last_filled_and_first_empty_levels'_shifts_from_the_polar_phase_eV": {"HSE06": [-0.43, -0.24]}, "lowest_sites_found": [{"what": "anion vacancy", "bonded_sites": ["Hf", "Hf", "Sr"], "nearest_dopant_A": 2.2, "nearest_vacancy_A": 5.9}, {"what": "anion vacancy", "bonded_sites": ["Hf", "Hf", "Sr"], "nearest_dopant_A": 2.0, "nearest_vacancy_A": 5.9}]}}, "r²SCAN+rVV10_structure_of_the_polar_phase": {"cell_A": [[10.513, 0.0, 0.0], [0.0, 10.052, 0.0], [0.0, 0.0, 10.185]], "fractional_positions": {"Sr": "0.0030 0.9874 0.9955; 0.0030 0.9874 0.4955", "Hf": "0.9874 0.2420 0.2471; 0.9874 0.2420 0.7471; 0.0220 0.5090 0.0008; 0.0220 0.5090 0.5008; 0.9899 0.7312 0.2366; 0.9899 0.7312 0.7366; 0.2315 0.0134 0.2568; 0.2315 0.0134 0.7568; 0.2622 0.2376 0.0002; 0.2622 0.2376 0.5002; 0.2377 0.5101 0.2527; 0.2377 0.5101 0.7527; 0.2764 0.7478 0.0028; 0.2764 0.7478 0.5028; 0.5181 0.0163 0.9991; 0.5181 0.0163 0.4991; 0.4830 0.2426 0.2492; 0.4830 0.2426 0.7492; 0.5121 0.5053 0.0031; 0.5121 0.5053 0.5031; 0.4855 0.7458 0.2524; 0.4855 0.7458 0.7524; 0.7402 0.0185 0.2407; 0.7402 0.0185 0.7407; 0.7695 0.2467 0.9987; 0.7695 0.2467 0.4987; 0.7344 0.5076 0.2551; 0.7344 0.5076 0.7551; 0.7470 0.7387 0.0092; 0.7470 0.7387 0.5092", "O": "0.1357 0.1467 0.1284; 0.1267 0.1629 0.3709; 0.1357 0.1467 0.6284; 0.1267 0.1629 0.8709; 0.0699 0.4183 0.1790; 0.1887 0.4178 0.4338; 0.0699 0.4183 0.6790; 0.1887 0.4178 0.9338; 0.1364 0.6535 0.1237; 0.1125 0.6519 0.3769; 0.1364 0.6535 0.6237; 0.1125 0.6519 0.8769; 0.0603 0.9117 0.2381; 0.2093 0.9144 0.4407; 0.0603 0.9117 0.7381; 0.2093 0.9144 0.9407; 0.3865 0.1075 0.1229; 0.3712 0.1066 0.3740; 0.3865 0.1075 0.6229; 0.3712 0.1066 0.8740; 0.3193 0.3449 0.1809; 0.4343 0.3403 0.4297; 0.3193 0.3449 0.6809; 0.4343 0.3403 0.9297; 0.3863 0.6072 0.1288; 0.3667 0.6097 0.3768; 0.3863 0.6072 0.6288; 0.3667 0.6097 0.8768; 0.3222 0.8441 0.1847; 0.4510 0.8407 0.4327; 0.3222 0.8441 0.6847; 0.4510 0.8407 0.9327; 0.6317 0.1505 0.1202; 0.6168 0.1429 0.3704; 0.6317 0.1505 0.6202; 0.6168 0.1429 0.8704; 0.5702 0.4111 0.1825; 0.6839 0.4161 0.4313; 0.5702 0.4111 0.6825; 0.6839 0.4161 0.9313; 0.6313 0.6434 0.1347; 0.6107 0.6429 0.3814; 0.6313 0.6434 0.6346; 0.6107 0.6429 0.8814; 0.5798 0.9060 0.1694; 0.7112 0.9102 0.4174; 0.5798 0.9060 0.6694; 0.7112 0.9102 0.9174; 0.8753 0.1212 0.1249; 0.8606 0.1256 0.3648; 0.8753 0.1212 0.6249; 0.8606 0.1256 0.8648; 0.8210 0.3527 0.1735; 0.9302 0.3587 0.4189; 0.8210 0.3527 0.6735; 0.9302 0.3587 0.9189; 0.8800 0.6052 0.1165; 0.8638 0.6473 0.3715; 0.8800 0.6052 0.6165; 0.8638 0.6473 0.8715; 0.8353 0.8512 0.1552; 0.8353 0.8512 0.6552"}}, "notes_on_the_results": {"doubts": ["The cell that is listed as tetragonal is so only on average. It has distorted with the cell's own period, and only 44% of the Hf and Zr that could have eight bonds keep them. An undistorted tetragonal phase would lie higher.", "In LDA, the Pbcn phase relaxed to a structure nearer to the polar phase. It ended 0.31 Å rms from the pure polar phase, with 7 atoms over 0.7 Å from its sites, and 34% of the way to the antipolar phase."]}, "run_times": ["one phase's search with PET-MAD, and its r²SCAN+rVV10 relaxations in our DFT code, 10 runs (94 atoms): 620 to 6,675 s each on 8 vCPUs (AMD EPYC, Intel Xeon).", "tighter r²SCAN+rVV10 relaxations of the phases in our DFT code, 5 runs (94 atoms): 74 to 215 s each on 8 vCPUs (AMD EPYC, Intel Xeon).", "r²SCAN+rVV10 single points in our DFT code, with a search for lower electronic states and Bader charges (94 atoms): 3,235 s on 8 vCPUs (Intel Xeon).", "the phases, bands and saddle relaxed again in r²SCAN, in our DFT code, with steps from PET-MAD (94 atoms): 3,438 s on 8 vCPUs (Intel Xeon).", "tighter r²SCAN relaxations of the phases in our DFT code (94 atoms): 538 s on 8 vCPUs (Intel Xeon).", "r²SCAN single points in our DFT code, with a search for lower electronic states (94 atoms): 1,539 s on 8 vCPUs (Intel Xeon).", "the phases, bands and saddle relaxed again in PBEsol, in our DFT code, with steps from PET-MAD (94 atoms): 4,122 s on 8 vCPUs (Intel Xeon).", "tighter PBEsol relaxations of the phases in our DFT code (94 atoms): 234 s on 8 vCPUs (AMD EPYC).", "PBEsol single points in our DFT code, with a search for lower electronic states (94 atoms): 465 s on 8 vCPUs (Intel Xeon).", "the phases, bands and saddle relaxed again in LDA, in our DFT code, with steps from PET-MAD (94 atoms): 4,457 s on 8 vCPUs (Intel Xeon).", "tighter LDA relaxations of the phases in our DFT code (94 atoms): 569 s on 8 vCPUs (Intel Xeon).", "LDA single points in our DFT code, with a search for lower electronic states (94 atoms): 226 s on 8 vCPUs (AMD EPYC 9755).", "HSE06 single points in our DFT code, with a search for lower electronic states (94 atoms): 4,012 s on 16 vCPUs (Intel Xeon).", "HSE06 single points in our DFT code, with a search for lower electronic states (94 atoms): 14 s on one H100."]}